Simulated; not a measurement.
{"formula": "PaO2F", "space_group": "P3m1", "property": "band gap", "method": {"name": "HSE06, without phonons or spin–orbit coupling, but for the values that name the coupling", "program": "dft", "known_error": "In our three tests on gaps that end in an empty f level, HSE06 without spin–orbit coupling lay 0 to 1.1 eV above the measured optical gap."}, "notes": ["HSE06's band edges were sought on its k-mesh, at points where the ground state's bands lie at or near their edges, and where its own levels pointed to a narrower gap. So a place that symmetry doesn't fix is usually taken from those bands, and is only rough.", "The change that spin–orbit coupling makes to the gap is from HSE06 made self-consistent with it.", "Coordinates of k are in the reciprocal axes of the conventional cell.", "The remaining notes are on the crystal's structure and ground state.", "Few compounds of Pa have been made, so a missing competing phase is likelier than usual."], "values": {"band_gap_eV": 4.75, "gap_type": "indirect", "valence_top_at": "Γ", "conduction_bottom_at": "A", "least_direct_gap_eV": 5.12, "least_direct_gap_at": "near k = (0.4, 0.19, 0.5)", "band_gap_with_spin_orbit_eV": 4.37, "least_direct_gap_with_spin_orbit_eV": 4.77}, "structure": {"cell": {"a": 3.981, "c": 4.171}, "sites": [["Pa", "1a", 0, 0, 0], ["O", "1a", 0, 0, 0.4972], ["O", "1b", "1/3", "2/3", 0.0662], ["F", "1c", "2/3", "1/3", 0.853]], "relaxed_in": "r²SCAN", "starting_structure": "a calculated one from the Alexandria database"}, "ground_state": {"method": "r²SCAN", "program": "dft", "energy_above_hull_meV_per_atom": 58, "band_gap_eV": 3.3, "band_gap_with_spin_orbit_eV": 2.91, "magnetic_order": "none"}, "notes_on_the_results": {"notes": ["The remaining notes are on the crystal's structure and ground state.", "Another structure of this formula, one from our own calculations in space group P2_1/m, lies 58 meV per atom below the crystal."]}, "run_times": {"this_property": ["HSE06 single point with band energies, 2 runs (4 atoms): 10 s (5×5×5 k-mesh, bands at 7 k-points) and 14 s (72 k-points, bands at 3 k-points) on 16 vCPUs.", "HSE06+SOC single point with band energies (4 atoms, 72 k-points, bands at 3 k-points): 40 s on 16 vCPUs (Intel Xeon).", "Together these used 17 vCPU-minutes."]}}